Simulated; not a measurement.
{"formula": "C18H10F4", "space_group": "P-1", "property": "relaxed structure and formation energy", "method": {"name": "r²SCAN+rVV10", "program": "dft", "known_error": "On molecular and organic crystals with hydrogen in our tests, none with a Hubbard U, it put 14 formation energies 0.1 eV per atom below their measured enthalpies, and made volumes 5% too small, on average. Its competing phases and elements may have used any of our builds. Put on one zero, their energies agreed within 0.13 meV per atom in nine of ten, but about one magnetic run in fifty ended in another state."}, "notes": ["The hull is built from a list of measured and predicted phases of these elements, in the same method. Most of those were relaxed by a learned potential and then loosely by DFT, which in a few left the potential's cell as it was.", "The formation energy leaves out zero-point energy, which matters with so much hydrogen.", "The cohesive energy is relative to free atoms, and not to free molecules.", "An organic compound can lie far above the hull and still keep, since its bonds change only over high barriers.", "The groups are judged by their atoms' distances, and leave out bonds to metals.", "A label such as C1 counts that element's sites, in the structure's order.", "The formation energy is relative to graphite, H₂ molecules and F₂ molecules.", "Our list of phases has no other structure of this formula, so none was compared.", "In a crystal of molecules, the gap in r²SCAN+rVV10 was typically 35 to 45% narrower than by G₀W₀ in our tests."], "values": {"formation_energy_eV_per_atom": -0.247, "energy_above_hull_meV_per_atom": 233, "cohesive_energy_eV_per_atom": 5.42, "band_gap_eV": 2.69, "gap_is_direct": false, "least_direct_gap_eV": 3.26, "density_g_per_cm3": 1.62, "volume_Å3_per_atom": 9.7, "magnetic_order": "none", "covalent_groups_of_non_metals_per_formula_unit": {"C18H10F4": 1}, "dimensions_of_bonding": 0, "is_polar": false, "nearest_neighbours_Å": {"C–H": 1.08, "C–F": 1.35, "C–C": 1.38}, "neighbours": {"C1, C3, C6, C8 and C9": "1 H at 1.08 Å and 2 C at 1.38 to 1.40 Å (C–C–C 118 to 121°)", "C2 and C4": "3 C at 1.39 to 1.47 Å", "C5 and C7": "1 F at 1.35 to 1.36 Å and 2 C at 1.38 to 1.39 Å", "H1, H2, H3, H4 and H5": "1 C at 1.08 Å", "F1 and F2": "1 C at 1.35 to 1.36 Å"}, "lowest_mixture_of_other_formulas": [{"formula": "C", "share_of_atoms": 0.516}, {"formula": "HF", "space_group": "Cmc2_1", "share_of_atoms": 0.25, "formation_energy_eV_per_atom": -1.678, "structure_is_from": "our own calculations"}, {"formula": "CH4", "space_group": "I-43m", "share_of_atoms": 0.234, "formation_energy_eV_per_atom": -0.258, "structure_is_from": "the Materials Project"}], "energy_above_that_mixture_meV_per_atom": 233}, "measured": ["Measured at an unlisted temperature: a = 3.802 Å, b = 6.168 Å, c = 14.583 Å, α = 98.32°, β = 95.51° and γ = 95.66° (Adeel et al., RSC Advances, 2021; COD 7242347). The relaxed volume is 7.2% smaller. In the measured cell, the relaxed fractional coordinates put every atom but H within 0.22 Å of its measured place, and every H within 0.28 Å. A measured place of H is often rough, above all where it was found with X-rays, which hardly see H and put it too near the atom that it is bonded to.", "Measured: volume 10.46 Å³/atom (296 K, diffraction)."], "structure": {"cell": {"a": 3.645, "b": 6.156, "c": 14.08, "alpha": 96.59, "beta": 90.4, "gamma": 98.26}, "sites": [["C", "2i", 0.0524, 0.3152, 0.2481], ["C", "2i", 0.0562, 0.0504, 0.1016], ["C", "2i", 0.1056, 0.3755, 0.3457], ["C", "2i", 0.1097, 0.1062, 0.2057], ["C", "2i", 0.1108, 0.1554, 0.9418], ["C", "2i", 0.1679, 0.2072, 0.0391], ["C", "2i", 0.2181, 0.223, 0.4002], ["C", "2i", 0.2233, 0.9572, 0.2638], ["C", "2i", 0.2793, 0.0151, 0.3615], ["H", "2i", 0.054, 0.5347, 0.3796], ["H", "2i", 0.0452, 0.5701, 0.7956], ["H", "2i", 0.3095, 0.3694, 0.0665], ["H", "2i", 0.2793, 0.7969, 0.2323], ["H", "2i", 0.375, 0.9035, 0.407], ["F", "2i", 0.2716, 0.2795, 0.4956], ["F", "2i", 0.2407, 0.3139, 0.8858]], "relaxed_in": "r²SCAN+rVV10", "before_relaxation": {"source": "a measured one from the Crystallography Open Database", "space_group": "P-1", "cell": {"a": 3.802, "b": 6.168, "c": 14.583, "alpha": 98.32, "beta": 95.51, "gamma": 95.66}, "sites": [["C", "2i", 0.0183, 0.3056, 0.2478], ["C", "2i", 0.0452, 0.048, 0.0993], ["C", "2i", 0.0648, 0.359, 0.3436], ["C", "2i", 0.096, 0.1014, 0.2032], ["C", "2i", 0.11, 0.152, 0.9488], ["C", "2i", 0.1602, 0.2036, 0.0442], ["C", "2i", 0.1875, 0.2095, 0.3949], ["C", "2i", 0.2212, 0.9541, 0.2589], ["C", "2i", 0.27, 0.0068, 0.3549], ["H", "2i", 0.0132, 0.4949, 0.3726], ["H", "2i", 0.0661, 0.5934, 0.7879], ["H", "2i", 0.2705, 0.3417, 0.0723], ["H", "2i", 0.2729, 0.8174, 0.2309], ["H", "2i", 0.3564, 0.9083, 0.3916], ["F", "2i", 0.2346, 0.2608, 0.4899], ["F", "2i", 0.238, 0.3106, 0.9001]]}}, "notes_on_the_results": {"notes": ["DFT reaches this structure both by itself and after a learned potential has taken the relaxation's first steps. No distortion of lower symmetry was looked for, except any that an order of spins or orbitals brings, so the crystal may be unstable against one.", "Its volume ends 7% smaller than in the measured structure from which it began. The calculation leaves out thermal and zero-point expansion.", "The strongest bonds, judged by their lengths, form separate C₁₈H₁₀F₄ groups, and the shortest contact between those is H–F at 2.32 Å. Between atoms other than H it is F–F at 2.96 Å.", "No moments survive from a start with parallel spins.", "The band gap is indirect, from Γ to the zone-boundary point k = (0.5, −0.5, 0). The least direct gap lies at the zone-boundary point k = (0, 0.5, −0.5). Here k is in the reciprocal axes of the conventional cell."]}, "run_times": {"relaxation_and_ground_state": ["The learned potential PET-MAD, first guess at the structure, which DFT may not use (32 atoms): 23 s on 4 vCPUs (AMD EPYC).", "r²SCAN+rVV10 single point, 2 runs (32 atoms, spin-polarised): 9 s (30 k-points) and 10 s (32 k-points) on 16 vCPUs (AMD EPYC).", "r²SCAN+rVV10 relaxation, 5 runs (32 atoms): from 7 s (36 k-points, 2 steps) to 23 s (30 k-points, 16 steps) on 16 vCPUs (AMD EPYC), summing to 75 s.", "r²SCAN+rVV10 single point with band energies, 3 runs (32 atoms, 36 k-points): from 8 s (bands at 15 k-points) to 14 s (bands at 149 k-points) on 16 vCPUs (AMD EPYC), summing to 31 s.", "Together these used 35 vCPU-minutes."]}}